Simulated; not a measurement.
{"formula": "CaAu4Sn12", "space_group": "Im-3", "property": "relaxed structure and formation energy", "method": {"name": "r²SCAN", "program": "our DFT code", "known_error": "On alloys and other crystals with few anions or none in our tests, it missed measured formation enthalpies by 0.05 eV per atom and volumes by 1.5% on average. Its competing phases and elements may have used any of our builds. Put on one zero, their energies agreed within 0.13 meV per atom in nine of ten, but about one magnetic run in fifty ended in another state."}, "notes": ["A learned potential took the relaxation's first steps, and DFT finished it. No distortion of lower symmetry was looked for, except any that an order of spins or orbitals brings, so the crystal may be unstable against one.", "The values with spin–orbit coupling rest on a further run, with no atom moved. All the others leave it out. In our tests on six compounds, our DFT code and VASP differed by 0.01 eV per atom on average in the coupling's effect on the formation energy.", "The hull is built from a list of measured and predicted phases of these elements, in the same method. Most of those were relaxed by a learned potential and then loosely by DFT, which in a few left the potential's cell as it was.", "In our tests the cohesive energies of 22 transition metals missed by 0.4 eV per atom on average, and a compound carries its elements' errors in proportion.", "The states at the Fermi level are averaged over about 0.1 eV.", "The formation energy is relative to fcc Ca, fcc Au and grey Sn.", "Our list of phases has no other structure of this formula, so none was compared.", "r²SCAN puts grey tin, the reference for Sn, about 0.1 eV per atom too far below white tin, the metal (against the real difference in Mehl et al., arXiv:2010.07168). So a metal's formation energy can be about 0.1 eV too high for each Sn atom, as our fit to measured intermetallics also finds, with a wide scatter. That changes its energy above the hull only where elemental Sn is a competing phase."], "values": {"formation_energy_eV_per_atom": -0.152, "energy_above_hull_meV_per_atom": 41, "cohesive_energy_eV_per_atom": 3.38, "band_gap_eV": 0.0, "states_at_fermi_level_per_eV_per_atom": 0.38, "unenhanced_sommerfeld_coefficient_mJ_per_K2_per_mol_of_atoms": 0.88, "density_g_per_cm3": 8.39, "volume_Å3_per_atom": 26.21, "magnetic_order": "none", "formation_energy_with_spin_orbit_eV_per_atom": -0.166, "band_gap_with_spin_orbit_eV": 0.0, "states_at_fermi_level_with_spin_orbit_per_eV_per_atom": 0.37, "dimensions_of_bonding": 3, "is_polar": false, "nearest_neighbours_Å": {"Au–Sn": 2.75, "Ca–Sn": 3.67}, "neighbours": {"Ca": "12 Sn at 3.67 Å", "Au": "6 Sn at 2.75 Å [octahedron, angles 83 to 97°]", "Sn": "2 Au at 2.75 Å, 2 Sn at 2.92 and 2.96 Å and 1 Ca at 3.67 Å [4 more Sn at 3.64 Å]"}, "lowest_mixture_of_other_formulas": [{"formula": "Au2Sn3", "space_group": "Pnma", "share_of_atoms": 0.441, "formation_energy_eV_per_atom": -0.115, "structure_is_from": "our own calculations"}, {"formula": "Sn", "share_of_atoms": 0.382}, {"formula": "CaAuSn", "space_group": "Pnma", "share_of_atoms": 0.176, "formation_energy_eV_per_atom": -0.802, "structure_is_from": "the Materials Project"}], "energy_above_that_mixture_meV_per_atom": 41}, "structure": {"cell": {"a": 9.623}, "sites": [["Ca", "2a", 0, 0, 0], ["Au", "8c", 0.25, 0.25, 0.25], ["Sn", "24g", 0, 0.1537, 0.3485]], "relaxed_in": "r²SCAN", "before_relaxation": {"source": "a calculated one from the Alexandria database", "space_group": "Im-3", "cell": {"a": 9.716}, "sites": [["Ca", "2a", 0, 0, 0], ["Au", "8c", 0.25, 0.25, 0.25], ["Sn", "24g", 0, 0.1537, 0.3475]]}}, "notes_on_the_results": {"notes": ["The relaxed crystal is itself among the listed phases, one from Alexandria.", "No moments survive from a start with parallel spins."]}, "run_times": {"relaxation_and_ground_state": ["The learned potential PET-MAD, first guess at the structure, which DFT may not use (17 atoms): 12 s on 4 vCPUs (AMD EPYC).", "Our DFT code, r²SCAN single point, 3 runs (17 atoms): from 14 s (3×3×3 k-mesh, spin-polarised) to 34 s (5×5×5 k-mesh, light settings) on 4 vCPUs, summing to 65 s.", "Our DFT code, r²SCAN relaxation (17 atoms, 5×5×5 k-mesh, 5 steps): 11 s on 16 vCPUs (AMD EPYC).", "Our DFT code, r²SCAN relaxation (17 atoms, 6×6×6 k-mesh, 3 steps): 3 s on one H100 GPU.", "Our DFT code, r²SCAN single point with band energies (17 atoms, 5×5×5 k-mesh, bands at 35 k-points): 26 s on 4 vCPUs (Intel Xeon 6975P-C).", "Our DFT code, r²SCAN single point with density of states (17 atoms, 4×4×4 k-mesh, 8×8×8 k-mesh for the density of states): 47 s on 4 vCPUs (Intel Xeon Platinum 8488C).", "Our DFT code, r²SCAN+SOC single point with density of states (17 atoms, 4×4×4 k-mesh, 8×8×8 k-mesh for the density of states): 32 s on 16 vCPUs (AMD EPYC).", "Together these used 21 vCPU-minutes and 3 s of an H100."]}}